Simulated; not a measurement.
{"formula": "ZrO2", "space_group": "Pbca", "property": "electronic permittivity and Born charges", "method": {"name": "HSE06 perturbation theory, with the ions held, on the structure from r²SCAN", "program": "dft", "known_error": "In our tests of HSE06 on 19 crystals without moments, the electronic permittivity was typically 2% from the measured one, and at worst 35% too low."}, "notes": ["The indices and the reflectance, at normal incidence, hold well below the gap and above the vibrations, and the polarisability is by Clausius and Mossotti's relation. A single permittivity is a mean over directions, and the single index and the reflectance follow from the mean electronic permittivity. The principal indices are listed lowest first, and the birefringence is their spread.", "Tensors have x along a and y in the plane of a and b, and a Born tensor is that of the atom at its site's listed position, with a row for each direction of the field. An element's sites are numbered in the structure's order.", "The structure's stability wasn't tested in HSE06.", "The remaining notes are on the crystal's structure and ground state.", "The gap in r²SCAN is typically 20 to 30% too narrow, by our tests."], "values": {"electronic_permittivity": 4.73, "refractive_index": 2.18, "principal_refractive_indices": [2.144, 2.178, 2.204], "birefringence": 0.06, "reflectance_below_the_gap": 0.137, "electronic_polarisability_Å3_per_formula_unit": 4.49, "electronic_permittivity_tensor": [[4.6, 0, 0], [0, 4.86, 0], [0, 0, 4.74]], "born_charges_e": [{"site": "Zr", "mean": 5.31, "tensor": [[5.01, 0.29, -0.08], [0.05, 5.56, 0.38], [-0.13, -0.03, 5.38]]}, {"site": "O1", "mean": -2.62, "tensor": [[-2.55, 0.03, -0.33], [0.11, -2.54, 0.05], [-0.29, 0.02, -2.77]]}, {"site": "O2", "mean": -2.69, "tensor": [[-2.46, -0.62, 0.31], [-0.65, -3.02, -0.84], [0.31, -1.04, -2.6]]}]}, "measured": ["Measured on ZrO2 (phase not stated): electronic permittivity 4.8 (from refractive index squared).", "Measured on ZrO2 (phase not stated): electronic permittivity 4.8 (refractive index squared).", "Measured on ZrO2 (phase not stated): refractive index 2.2 (average index).", "Measured on ZrO2 (phase not stated): refractive index 2.1 (at 633 nm).", "Measured on ZrO2 (phase not stated): refractive index 2.173.", "Measured on ZrO2 (baddeleyite, P21/c): size of the birefringence 0.07 (greatest minus least index).", "Measured on ZrO2 (baddeleyite, P21/c): size of the birefringence 0.07 (single crystal, at 589 nm).", "Measured on ZrO2 (phase not stated): size of the birefringence 0.07."], "structure": {"cell": {"a": 5.099, "b": 10.092, "c": 5.27}, "sites": [["Zr", "8c", 0.247, 0.1155, 0.0342], ["O", "8c", 0.0022, 0.0222, 0.7388], ["O", "8c", 0.1277, 0.7104, 0.3742]], "relaxed_in": "r²SCAN", "starting_structure": "a calculated one from the Materials Project"}, "ground_state": {"method": "r²SCAN", "program": "dft", "energy_above_hull_meV_per_atom": 13, "magnetic_order": "none"}, "notes_on_the_results": {"notes": ["The field's k-mesh was a little too coarse. So the response is corrected by two thirds of the change that r²SCAN shows from that mesh to a converged one, since HSE06's electronic permittivity changed by about that share in our tests. Uncorrected, its mean is 4.66.", "The remaining notes are on the crystal's structure and ground state.", "The crystal lies 13 meV per atom above another structure of this formula, a measured one (COD 2300296) in space group P2_1/c."]}, "run_times": {"this_property": ["HSE06 single point (24 atoms, 8 k-points): 34 s on 16 vCPUs (AMD EPYC).", "HSE06 DFPT permittivity and Born charges with their ground state (24 atoms, 8 k-points): 4.8 min on 16 vCPUs (AMD EPYC).", "r²SCAN DFPT permittivity and Born charges with their ground state (24 atoms, 8 k-points): 95 s on 4 vCPUs (AMD EPYC).", "r²SCAN DFPT permittivity and Born charges with their ground state (24 atoms, 48 k-points): 69 s on 16 vCPUs (AMD EPYC).", "Together these used 1.8 vCPU-hours."]}}